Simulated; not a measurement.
{"formula": "BaTm2CoO5", "space_group": "Pnma", "property": "band gap", "method": {"name": "HSE06, without phonons or spin–orbit coupling", "program": "our DFT code", "known_error": "In our tests on 44 magnetic insulators of 3d metals, HSE06 missed the measured gap, mostly an edge of absorption, by 0.7 eV on average, and was usually too wide."}, "notes": ["Whether the gap is direct is judged in the zone of the magnetic cell, which is twice as large as the crystal's primitive cell and folds its bands.", "Real 4f levels can lie within the gap, and absorb light below it.", "Excitations within a partly filled d shell can absorb light far below this gap.", "The remaining notes are on the crystal's structure and ground state.", "Tm is calculated as trivalent, with its 4f electrons held in the core, so their moment and levels are left out. Its PAW file is pslibrary's, regenerated with an added f projector that was set by agreement with VASP.", "Tm's empty 4f level may really lie below the conduction band, and narrow the gap.", "r²SCAN+U can choose the wrong magnetic order, or give one to a crystal that really has none."], "caution": "The crystal's structure or ground state is in some doubt; see the notes after the results.", "values": {"band_gap_eV": 3.9, "gap_type": "direct", "least_direct_gap_eV": 3.9, "sizes_of_the_largest_moments_within_atomic_spheres_μB": {"Co": 2.51}}, "structure": {"cell": {"a": 12.129, "b": 5.65, "c": 6.971}, "sites": [["Ba", "4c", 0.0997, 0.25, 0.0794], ["Tm", "4c", 0.2084, 0.25, 0.6215], ["Tm", "4c", 0.4257, 0.25, 0.9021], ["Co", "4c", 0.3467, 0.25, 0.307], ["O", "4c", 0.3968, 0.25, 0.5797], ["O", "8d", 0.0655, 0.5013, 0.6651], ["O", "8d", 0.2246, 0.5003, 0.3639]], "relaxed_in": "r²SCAN+U (U = 2.3 eV on Co)", "starting_structure": "a calculated one from the Materials Project"}, "ground_state": {"method": "r²SCAN+U", "program": "our DFT code", "energy_above_hull_meV_per_atom": 0, "band_gap_eV": 2.93, "magnetic_order_without_4f_moments": "antiferromagnetic"}, "notes_on_the_results": {"notes": ["The remaining notes are on the crystal's structure and ground state.", "Learned potentials relaxed some other structures of this formula and put them higher, and DFT didn't calculate them, so one may still be lower."]}, "run_times": {"this_property": ["Our DFT code, HSE06 single point with band energies (72 atoms, 4 k-points, bands at 5 k-points, spin-polarised): 37 min on 32 vCPUs (AMD EPYC)."]}}